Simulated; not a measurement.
{"formula": "Sr2AgAu4Ge3", "space_group": "P-4m2", "property": "relaxed structure and formation energy", "method": {"name": "r²SCAN", "program": "our DFT code", "known_error": "On alloys and other crystals with few anions or none in our tests, it missed measured formation enthalpies by 0.05 eV per atom and volumes by 1.5% on average. Its competing phases and elements may have used any of our builds. Put on one zero, their energies agreed within 0.13 meV per atom in nine of ten, but about one magnetic run in fifty ended in another state."}, "notes": ["A learned potential took the relaxation's first steps, and DFT finished it. No distortion of lower symmetry was looked for, except any that an order of spins or orbitals brings, so the crystal may be unstable against one.", "The values with spin–orbit coupling rest on a further run, with no atom moved. All the others leave it out. In our tests on six compounds, our DFT code and VASP differed by 0.01 eV per atom on average in the coupling's effect on the formation energy.", "The hull is built from a list of measured and predicted phases of these elements, in the same method. Most of those were relaxed by a learned potential and then loosely by DFT, which in a few left the potential's cell as it was.", "In our tests the cohesive energies of 22 transition metals missed by 0.4 eV per atom on average, and a compound carries its elements' errors in proportion.", "The states at the Fermi level are averaged over about 0.1 eV.", "A label such as Au1 counts that element's sites, in the structure's order.", "The formation energy is relative to fcc Sr (ferromagnetic in r²SCAN, unlike the real metal; the moments lower that metal by about 8 meV per Sr atom), fcc Ag, fcc Au and diamond Ge.", "Our list of phases has no other structure of this formula, so none was compared."], "structure": {"cell": {"a": 4.534, "c": 10.615}, "sites": [["Sr", "2g", 0, 0.5, 0.2525], ["Ag", "1a", 0, 0, 0], ["Au", "1c", 0.5, 0.5, 0.5], ["Au", "1d", 0, 0, 0.5], ["Au", "2g", 0, 0.5, 0.8629], ["Ge", "1b", 0.5, 0.5, 0], ["Ge", "2g", 0, 0.5, 0.6268]], "relaxed_in": "r²SCAN", "before_relaxation": {"source": "a calculated one from the Alexandria database", "space_group": "P-4m2", "cell": {"a": 4.597, "c": 10.706}, "sites": [["Sr", "2g", 0, 0.5, 0.2512], ["Ag", "1a", 0, 0, 0], ["Au", "1c", 0.5, 0.5, 0.5], ["Au", "1d", 0, 0, 0.5], ["Au", "2g", 0, 0.5, 0.8616], ["Ge", "1b", 0.5, 0.5, 0], ["Ge", "2g", 0, 0.5, 0.6252]]}}, "values": {"formation_energy_eV_per_atom": -0.491, "energy_above_hull_meV_per_atom": 19, "cohesive_energy_eV_per_atom": 3.67, "band_gap_eV": 0.0, "states_at_fermi_level_per_eV_per_atom": 0.34, "unenhanced_sommerfeld_coefficient_mJ_per_K2_per_mol_of_atoms": 0.79, "density_g_per_cm3": 9.81, "volume_Å3_per_atom": 21.82, "magnetic_order": "none", "formation_energy_with_spin_orbit_eV_per_atom": -0.504, "band_gap_with_spin_orbit_eV": 0.0, "states_at_fermi_level_with_spin_orbit_per_eV_per_atom": 0.34, "dimensions_of_bonding": 3, "is_polar": false, "nearest_neighbours_Å": {"Au–Ge": 2.51, "Ag–Au": 2.69, "Sr–Au": 3.43}, "neighbours": {"Sr": "8 Au (4 at 3.43 and 4 at 3.47 Å), 6 Ge (4 at 3.45 and 2 at 3.51 Å) and 2 Ag at 3.51 Å [1 more Ge at 3.97 Å]", "Ag": "4 Au at 2.69 Å, 4 Ge at 3.21 Å and 4 Sr at 3.51 Å [distorted cuboctahedron]", "Au1 and Au2": "4 Ge at 2.64 Å, 4 Au at 3.21 Å and 4 Sr at 3.47 Å", "Au3": "3 Ge (1 at 2.51 and 2 at 2.69 Å), 2 Ag at 2.69 Å and 4 Sr at 3.43 Å", "Ge1": "4 Au at 2.69 Å, 4 Ag at 3.21 Å and 4 Sr at 3.51 Å [distorted cuboctahedron]", "Ge2": "5 Au (1 at 2.51 and 4 at 2.64 Å) and 4 Sr at 3.45 Å [1 more Sr at 3.97 Å]"}, "lowest_mixture_of_other_formulas": [{"formula": "SrAu2Ge2", "space_group": "I4/mmm", "share_of_atoms": 0.359, "formation_energy_eV_per_atom": -0.514, "structure_is_from": "the Materials Project"}, {"formula": "Sr3Au4Ge4", "space_group": "Immm", "share_of_atoms": 0.309, "formation_energy_eV_per_atom": -0.649, "structure_is_from": "OQMD"}, {"formula": "SrAu3Ge", "space_group": "P4/nmm", "share_of_atoms": 0.219, "formation_energy_eV_per_atom": -0.554, "structure_is_from": "the Materials Project"}, {"formula": "Ag8Au", "space_group": "I4/mmm", "share_of_atoms": 0.113, "formation_energy_eV_per_atom": -0.03, "structure_is_from": "Alexandria"}], "energy_above_that_mixture_meV_per_atom": 19}, "notes_on_the_results": {"notes": ["No lower state came from starting with parallel spins."]}, "run_times": {"relaxation_and_ground_state": ["The learned potential PET-MAD, first guess at the structure, which DFT may not use (10 atoms): 11 s on 4 vCPUs (Intel Xeon).", "Our DFT code, r²SCAN single point, 5 runs (10 atoms): from 15 s (144 k-points, light settings) to 31 s (384 k-points) on 4 vCPUs (AMD EPYC), summing to 1.9 min.", "Our DFT code, r²SCAN relaxation (10 atoms, 192 k-points, 4 steps): 11 s on 16 vCPUs (AMD EPYC).", "Our DFT code, r²SCAN single point with band energies (10 atoms, 196 k-points, bands at 121 k-points): 16 s on 16 vCPUs (AMD EPYC).", "Our DFT code, r²SCAN single point with density of states (10 atoms, 147 k-points, 1,176-point k-mesh for the density of states): 15 s on 16 vCPUs (AMD EPYC).", "Our DFT code, r²SCAN+SOC single point with density of states (10 atoms, 147 k-points, 1,176-point k-mesh for the density of states): 46 s on 16 vCPUs (AMD EPYC).", "Together these used 32 vCPU-minutes."]}}